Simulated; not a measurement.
{"formula": "RbCu2H3", "space_group": "Cmcm", "property": "orbital make-up of the electronic states", "method": {"name": "r²SCAN, with Löwdin's projections of the states", "program": "our DFT code", "known_error": "In our tests on 61 crystals, our DFT code and VASP agreed within 0.05 eV on a centre and 1 point on a share nine times in ten, but another choice of orbitals often changes a share by 10 to 60% of itself, and typically moves a centre by 0.1 eV, or by 0.3 for an early metal's d and 0.7 for a metal's p."}, "notes": ["Our DFT code projects the states on free atoms' orbitals, made orthogonal by Löwdin's method, and our own script averages over energy, so counts and shares are approximate.", "A shell's centre is the mean energy of the middle 80% of its filled states, over all its element's atoms, and its marks are the means around their 10% and 90% points. Its count includes its share of the bonds, so a formally empty shell has one too.", "Energies are from the valence-band top, and states are counted down to −12 eV, or −17 for Rb 4p. A shell may have gaps between its marks, so its centre is a mean and needn't be a level. Weight in a distant band can pull a mark far out, and the centre too.", "The shares of the highest filled and the lowest empty state are means over any states that are degenerate with them. Those within 0.3 eV can differ, since a flatter band nearby can outweigh that state.", "These states are calculated without spin–orbit coupling, which would split Rb 4p.", "The remaining notes are on the crystal's structure and ground state.", "The gap in r²SCAN is typically 20 to 30% too narrow, by our tests."], "caution": "Some of these results are doubtful; see the notes after them.", "values": {"filled_shells": {"Rb 4p": {"electrons_per_atom": 6.0, "centre_eV": -11.55, "lower_mark_eV": -11.7, "upper_mark_eV": -11.5}, "Cu 3d": {"electrons_per_atom": 9.8, "centre_eV": -2.2, "lower_mark_eV": -4.0, "upper_mark_eV": -1.2}, "H 1s": {"electrons_per_atom": 1.4, "centre_eV": -4.48, "lower_mark_eV": -7.2, "upper_mark_eV": -0.5}}, "shares_within_0.3_eV_of_the_valence_band_top_percent": {"Cu 3d": 49, "H 1s": 40, "the rest": 10}, "shares_within_0.3_eV_of_the_conduction_band_bottom_percent": {"H 1s": 5, "Cu 3d": 3, "the rest": 92}, "shares_of_the_highest_filled_state_percent": {"Cu 3d": 49, "H 1s": 42, "the rest": 9}, "shares_of_the_lowest_empty_state_percent": {"Cu 3d": 3, "H 1s": 1, "the rest": 96}}, "structure": {"cell": {"a": 7.88, "b": 10.208, "c": 4.689}, "sites": [["Rb", "4c", 0, 0.1871, 0.25], ["Cu", "8e", 0.3441, 0, 0], ["H", "4c", 0, 0.5717, 0.25], ["H", "8g", 0.2342, 0.9207, 0.25]], "relaxed_in": "r²SCAN", "starting_structure": "a calculated one, made by putting other elements into a structure from the Materials Project or the Crystallography Open Database and relaxing it with the learned potential PET-OMat"}, "ground_state": {"method": "r²SCAN", "program": "our DFT code", "energy_above_hull_meV_per_atom": 37, "magnetic_order": "none"}, "notes_on_the_results": {"notes": ["The highest energy at which Rb 4p holds most of the states is −11.46 eV, and the next band begins 2.90 eV above that.", "The rest of the states lies in shells that aren't named, such as most elements' outer s, or in no orbital, as between the atoms. At the conduction-band bottom it is so large that the named shells are a poor description. Most metals' empty p shells aren't projected on, so their neighbours' counts and shares take in part of that weight."]}, "run_times": {"this_property": ["Our DFT code, r²SCAN single point with density of states (12 atoms, 96 k-points, 972-point k-mesh for the density of states): 15 s on 16 vCPUs (Intel Xeon)."]}}